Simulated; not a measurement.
{"formula": "CaV4O10", "space_group": "Pmm2", "property": "dielectric response", "method": {"name": "r²SCAN+U (U = 1 eV on V) finite displacements for the vibrations and the Born charges, by forces and Berry phases, and HSE06 perturbation theory for the electronic permittivity, at 0 K, in its magnetic order", "program": "dft", "known_error": "In our tests of this method on magnetic insulators in which HSE06 gave a value, most of them with a U, the electronic permittivity was typically 5% from the measured one (12 crystals, whose mean errors reached 10%), and the static one typically 7% (15, many measured at room temperature, whose mean errors reached 21%)."}, "notes": ["Perturbation theory here doesn't take r²SCAN with spin, so the electronic permittivity is HSE06's, on the same structure.", "The indices and the reflectance, at normal incidence, hold well below the gap and above the vibrations, and the polarisability is by Clausius and Mossotti's relation. A single permittivity is a mean over directions, and the single index and the reflectance follow from the mean electronic permittivity. The principal indices are listed lowest first, and the birefringence is their spread.", "Tensors have x along a and y in the plane of a and b, and a Born tensor is that of the atom at its site's listed position, with a row for each direction of the field. An element's sites are numbered in the structure's order.", "The listed frequencies are harmonic, at Γ and transverse, with each degenerate set given once. Stability away from Γ wasn't calculated.", "The static permittivity is for a cell that keeps its shape, so it leaves out any part from a piezoelectric strain.", "The remaining notes are on the crystal's structure and ground state.", "r²SCAN+U can choose the wrong magnetic order, or give one to a crystal that really has none.", "A U can give moments to a compound with one d electron that really has none, as it does the metal SrVO₃, and VO₂, whose ions really pair."], "caution": "Some of these results are doubtful; see the notes after them.", "structure": {"cell": {"a": 3.578, "b": 11.289, "c": 4.816}, "sites": [["Ca", "1a", 0, 0, 0], ["V", "2g", 0, 0.3492, 0.2222], ["V", "2h", 0.5, 0.1552, 0.462], ["O", "1b", 0, 0.5, 0.3279], ["O", "1c", 0.5, 0, 0.3097], ["O", "2g", 0, 0.1768, 0.3204], ["O", "2g", 0, 0.3504, 0.8956], ["O", "2h", 0.5, 0.1274, 0.7976], ["O", "2h", 0.5, 0.3217, 0.3344]], "relaxed_in": "r²SCAN+U (U = 1 eV on V)", "starting_structure": "a calculated one from the Alexandria database"}, "values": {"static_permittivity": 12.1, "electronic_permittivity": 4.02, "ionic_permittivity": 8.05, "refractive_index": 2.01, "principal_refractive_indices": [1.852, 2.036, 2.119], "birefringence": 0.268, "reflectance_below_the_gap": 0.112, "electronic_polarisability_Å3_per_formula_unit": 23.3, "static_permittivity_tensor": [[15.7, 0, 0], [0, 14.4, 0], [0, 0, 6.17]], "electronic_permittivity_tensor": [[4.14, 0, 0], [0, 4.49, 0], [0, 0, 3.43]], "born_charges_e": [{"site": "Ca", "mean": 2.7, "tensor": [[2.56, 0, 0], [0, 2.66, 0], [0, 0, 2.88]]}, {"site": "V1", "mean": 4.92, "tensor": [[5.87, 0, 0], [0, 6.05, 0.62], [0, 0.12, 2.83]]}, {"site": "V2", "mean": 3.86, "tensor": [[3.82, 0, 0], [0, 4.26, -0.61], [0, -0.03, 3.5]]}, {"site": "O1", "mean": -2.74, "tensor": [[-1.09, 0, 0], [0, -6.52, 0], [0, 0, -0.62]]}, {"site": "O2", "mean": -2.43, "tensor": [[-1.46, 0, 0], [0, -4.1, 0], [0, 0, -1.74]]}, {"site": "O3", "mean": -2.32, "tensor": [[-3.55, 0, 0], [0, -2.4, 0.38], [0, 0.06, -1.01]]}, {"site": "O4", "mean": -0.99, "tensor": [[-0.5, 0, 0], [0, -0.49, -0.17], [0, -0.12, -1.98]]}, {"site": "O5", "mean": -1.69, "tensor": [[-1.06, 0, 0], [0, -1.18, 0.67], [0, 0.4, -2.83]]}, {"site": "O6", "mean": -2.54, "tensor": [[-4.57, 0, 0], [0, -2.26, 0.74], [0, 0.4, -0.78]]}], "infrared_active_frequencies_cm-1": [82, 88, 135, 147, 153, 192, 209, 225, 232, 237, 254, 259, 271, 277, 301, 321, 322, 370, 371, 374, 412, 418, 484, 486, 510, 523, 536, 537, 644, 679, 703, 872, 924, 935, 1055, 1062], "permittivity_that_each_adds": [0.12, 0.13, 0.78, 0.0, 0.04, 0.66, 0.74, 0.23, 0.01, 0.32, 0.06, 0.17, 0.0, 0.61, 0.0, 0.01, 0.0, 0.03, 0.0, 0.15, 0.23, 0.0, 1.52, 0.06, 0.11, 0.0, 0.0, 1.54, 0.0, 0.0, 0.17, 0.15, 0.01, 0.15, 0.0, 0.05], "other_optical_frequencies_cm-1": [81, 173, 259, 285, 532, 678], "highest_polar_longitudinal_frequency_cm-1": 1096}, "ground_state": {"method": "r²SCAN+U", "program": "dft", "energy_above_hull_meV_per_atom": 39, "magnetic_order": "antiferromagnetic"}, "notes_on_the_results": {"notes": ["Of the 8.05 that the ions add to the mean permittivity, 1.54 comes from the vibration at 537 cm⁻¹ (kinetic energy 80% O and 20% V), 1.52 from that at 484 cm⁻¹ (70% O and 30% V) and 0.78 from that at 135 cm⁻¹ (47% V, 35% O and 19% Ca). The lowest vibration that adds 0.1 or more is at 82 cm⁻¹ (54% O and 37% V), and adds 0.12. The polar vibrations' mean frequency, weighted by what each adds and taken over inverse squares, is 231 cm⁻¹.", "The lowest optical vibration's kinetic energy is 63% V and 37% O, and the highest one's 74% O and 26% V.", "Where the gap without exact exchange is narrow or closed, as it is here, HSE06's electronic permittivity can be far off.", "Whether it has a gap depends on its magnetic state, since it is a metal in at least one other that was tried.", "For comparison, the crystal was relaxed again and calculated wholly in PBEsol, with a U of 2.4 eV on V. Its volume there is 0.2% smaller. Its gap on the k-mesh is then 0.39 eV. That gives a mean electronic permittivity of 4.78 and a static one of 12.7, with the lowest vibration at 78 cm⁻¹. That relaxation, and any run in PBEsol with phonons or Berry phases, count in this record's times, but not in its values.", "The remaining notes are on the crystal's structure and ground state.", "Learned potentials relaxed some other structures of this formula and put them higher, and DFT didn't calculate them, so one may still be lower."]}, "run_times": {"this_property": ["r²SCAN+U finite-difference Γ-point phonons with their ground state (30 atoms, 96 k-points, spin-polarised): 31 min on 16 vCPUs (AMD EPYC).", "r²SCAN+U single point with Berry-phase polarisation, 34 runs (30 atoms, 7×7×7 k-mesh, spin-polarised): 96 s to 5.0 min each on 16 vCPUs (AMD EPYC), summing to 2.0 h.", "HSE06 single point (30 atoms, 25 k-points, spin-polarised): 8.8 min on 16 vCPUs (AMD EPYC).", "HSE06 DFPT permittivity and Born charges with their ground state (30 atoms, 25 k-points, further k-points of its own for the field's response, spin-polarised): 12 min on 32 vCPUs (AMD EPYC).", "PBEsol+U single point, 2 runs (30 atoms, 24 k-points, spin-polarised): 38 to 39 s each on 4 vCPUs (AMD EPYC).", "PBEsol+U single point, 2 runs (30 atoms, 96 k-points, spin-polarised): 24 to 26 s each on 16 vCPUs (AMD EPYC).", "PBEsol+U search for the lowest filling of the orbitals (30 atoms, 9 k-points, spin-polarised, light settings): 24 s on 4 vCPUs (AMD EPYC).", "PBEsol+U relaxation (30 atoms, 48 k-points, spin-polarised, 6 steps): 36 s on 16 vCPUs (AMD EPYC).", "PBEsol+U single point with band energies, 2 runs (30 atoms, 96 k-points, spin-polarised): 31 s (bands at 8 k-points) and 74 s (bands at 74 k-points) on 16 vCPUs (AMD EPYC).", "PBEsol+U DFPT Γ-point phonons, permittivity and Born charges with their ground state (30 atoms, 96 k-points, further k-points of its own for the field's response, spin-polarised): 12 min on 16 vCPUs (AMD EPYC).", "Together these used 53 vCPU-hours."]}}